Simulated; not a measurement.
{"formula": "Ti2Nb3Pd", "space_group": "P-1", "property": "orbital make-up of the electronic states", "method": {"name": "r²SCAN, with Löwdin's projections of the states", "program": "our DFT code", "known_error": "In our tests on 61 crystals, our DFT code and VASP agreed within 0.05 eV on a centre and 1 point on a share nine times in ten, but another choice of orbitals often changes a share by 10 to 60% of itself, and typically moves a centre by 0.1 eV, or by 0.3 for an early metal's d and 0.7 for a metal's p."}, "notes": ["Our DFT code projects the states on free atoms' orbitals, made orthogonal by Löwdin's method, and our own script averages over energy, so counts and shares are approximate.", "A shell's centre is the mean energy of the middle 80% of its filled states, over all its element's atoms, and its marks are the means around their 10% and 90% points. Its count includes its share of the bonds, so a formally empty shell has one too.", "Energies are from the Fermi level, and states are counted down to −12 eV, or −17 for Ti 3d and Nb 4d. A shell may have gaps between its marks, so its centre is a mean and needn't be a level. Weight in a distant band can pull a mark far out, and the centre too.", "Densities of states are of both spins, and are converged to about 5%, except beside narrow peaks and in dips. Those at the Fermi level are averaged over about 0.1 eV, so beside a steep edge they take in its tail.", "The rest of the states lies in shells that aren't named, such as most elements' outer s, or in no orbital, as between the atoms. Most metals' empty p shells aren't projected on, so their neighbours' counts and shares take in part of that weight."], "caution": "The crystal's structure or ground state is in some doubt; see the notes after the results.", "structure": {"cell": {"a": 2.804, "b": 7.936, "c": 9.579, "alpha": 106.37, "beta": 95.22, "gamma": 90.75}, "sites": [["Ti", "2i", 0.1343, 0.3781, 0.3785], ["Ti", "2i", 0.2159, 0.955, 0.6204], ["Nb", "2i", 0.0431, 0.7947, 0.131], ["Nb", "2i", 0.2916, 0.5436, 0.8752], ["Nb", "2i", 0.3768, 0.1258, 0.1339], ["Pd", "2i", 0.4626, 0.7108, 0.3838]], "relaxed_in": "r²SCAN", "starting_structure": "a calculated one from the Alexandria database"}, "values": {"filled_shells": {"Ti 3d": {"electrons_per_atom": 2.9, "centre_eV": -1.37, "lower_mark_eV": -3.7, "upper_mark_eV": -0.2}, "Nb 4d": {"electrons_per_atom": 4.3, "centre_eV": -1.77, "lower_mark_eV": -3.5, "upper_mark_eV": -0.4}, "Pd 4d": {"electrons_per_atom": 9.2, "centre_eV": -3.85, "lower_mark_eV": -4.7, "upper_mark_eV": -2.2}}, "states_at_the_fermi_level_per_eV_per_atom": 0.89, "mean_states_per_eV_per_atom_in_ranges_from_the_fermi_level": {"−1.5 to 0 eV": 1.22, "−0.3 to 0 eV": 1.02, "0 to 0.3 eV": 0.94, "0 to 1.5 eV": 0.95}, "shares_at_the_fermi_level_percent": {"Nb 4d": 42, "Ti 3d": 39, "Pd 4d": 5, "the rest": 14}, "states_at_the_fermi_level_per_eV_per_atom_of_its_element": {"Ti 3d": 1.04, "Nb 4d": 0.74, "Pd 4d": 0.27}}, "ground_state": {"method": "r²SCAN", "program": "our DFT code", "energy_above_hull_meV_per_atom": 92, "magnetic_order": "ferrimagnetic", "kind_of_order_is_decided_in_this_method": false}, "notes_on_the_results": {"notes": ["Within 1.5 eV of the Fermi level the density of states, per eV and atom and averaged over about 0.1 eV, is highest (1.37) at −0.50 eV. Within 1.5 eV of the Fermi level it is lowest (0.64) at the upper end of that range.", "The remaining notes are on the crystal's structure and ground state.", "DFT often gives a metal weak moments that the real one lacks, so this one's may not be real."]}, "run_times": {"this_property": ["Our DFT code, r²SCAN single point with density of states (12 atoms, 260 k-points, 1,449-point k-mesh for the density of states, spin-polarised): 5.2 min on 16 vCPUs (Intel Xeon)."]}}